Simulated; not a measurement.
{"formula": "Sn3O4", "space_group": "Pbam", "property": "electronic permittivity and Born charges", "method": {"name": "HSE06 perturbation theory, with the ions held, on the structure from r²SCAN", "program": "dft", "known_error": "In our tests of HSE06 on 19 crystals without moments, the electronic permittivity was typically 2% from the measured one, and at worst 35% too low."}, "notes": ["The indices and the reflectance, at normal incidence, hold well below the gap and above the vibrations, and the polarisability is by Clausius and Mossotti's relation. A single permittivity is a mean over directions, and the single index and the reflectance follow from the mean electronic permittivity. The principal indices are listed lowest first, and the birefringence is their spread.", "Tensors have x along a and y in the plane of a and b, and a Born tensor is that of the atom at its site's listed position, with a row for each direction of the field. An element's sites are numbered in the structure's order.", "The structure's stability wasn't tested in HSE06.", "The values leave out spin–orbit coupling.", "The remaining notes are on the crystal's structure and ground state.", "The gap in r²SCAN is typically 20 to 30% too narrow, by our tests."], "caution": "Some of these results are doubtful; see the notes after them.", "values": {"electronic_permittivity": 5.06, "refractive_index": 2.25, "principal_refractive_indices": [2.052, 2.195, 2.479], "birefringence": 0.427, "reflectance_below_the_gap": 0.148, "electronic_polarisability_Å3_per_formula_unit": 15.9, "electronic_permittivity_tensor": [[4.21, 0, 0], [0, 4.82, 0], [0, 0, 6.14]], "born_charges_e": [{"site": "Sn1", "mean": 4.2, "tensor": [[3.17, -0.06, 0], [0.39, 4.9, 0], [0, 0, 4.52]]}, {"site": "Sn2", "mean": 2.78, "tensor": [[2.95, 0.78, 0], [0.56, 2.57, 0], [0, 0, 2.83]]}, {"site": "O1", "mean": -2.45, "tensor": [[-1.44, -0.2, 0], [-0.07, -2.79, 0], [0, 0, -3.12]]}, {"site": "O2", "mean": -2.43, "tensor": [[-3.1, 0.36, 0], [0.46, -2.23, 0], [0, 0, -1.97]]}]}, "structure": {"cell": {"a": 7.695, "b": 9.302, "c": 3.234}, "sites": [["Sn", "2a", 0, 0, 0], ["Sn", "4h", 0.1054, 0.3164, 0.5], ["O", "4g", 0.1682, 0.1726, 0], ["O", "4h", 0.1219, 0.8959, 0.5]], "relaxed_in": "r²SCAN", "starting_structure": "a guess, made by putting other elements into another crystal's structure, and relaxing or resizing it with learned potentials"}, "ground_state": {"method": "r²SCAN", "program": "dft", "energy_above_hull_meV_per_atom": 118, "magnetic_order": "none"}, "notes_on_the_results": {"notes": ["Where the gap without exact exchange is narrow or closed, as it is here, HSE06's electronic permittivity can be far off.", "The remaining notes are on the crystal's structure and ground state.", "Another structure of this formula, one built by analogy with a form of Pb₃O₄, in space group P4_2/mbc, lies 81 meV per atom below the crystal."]}, "run_times": {"this_property": ["HSE06 single point (14 atoms, 40 k-points): 23 s on 16 vCPUs (Intel Xeon).", "HSE06 DFPT permittivity and Born charges with their ground state (14 atoms, 40 k-points, further k-points of its own for the field's response): 1.9 min on 32 vCPUs (Intel Xeon).", "Together these used 67 vCPU-minutes."]}}